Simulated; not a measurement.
{"formula": "Ba2AgIn", "space_group": "P4/mmm", "property": "plasma frequency and Fermi velocity", "method": {"name": "r²SCAN", "program": "The DFT code and BoltzTraP2 26.3.1", "known_error": "In our tests on 28 metals, its plasma frequencies missed the measured ones by 13% in the median and were mostly too high, most of all in the magnets Fe and FeSn, at 1.7 and 2.6 times the measured."}, "notes": ["BoltzTraP2 interpolated the bands from 858 irreducible k-points. The sums over the Fermi surface are at 300 K, without spin–orbit coupling. The plasma frequency is Drude's, unscreened. All electrons are taken to have one mean free path λ, which isn't calculated. Correlations that make electrons heavier are left out."], "values": {"plasma_frequency_eV": 3.38, "rms_fermi_velocity_1e5_m_per_s": 4.65, "resistivity_times_mean_free_path_1e-16_ohm_m2": 22.3, "lowest_plasma_frequency_eV": 2.02, "highest_plasma_frequency_eV": 3.88, "resistivity_times_mean_free_path_along_best_axis_1e-16_ohm_m2": 17.1, "resistivity_times_mean_free_path_along_worst_axis_1e-16_ohm_m2": 56.0}, "structure": {"cell": {"a": 4.07, "c": 8.782}, "sites": [["Ba", "2g", 0, 0, 0.24], ["Ag", "1c", 0.5, 0.5, 0], ["In", "1d", 0.5, 0.5, 0.5]], "relaxed_in": "r²SCAN", "starting_structure": "a calculated one from the Alexandria database"}, "ground_state": {"method": "r²SCAN", "program": "dft", "energy_above_hull_meV_per_atom": 52, "magnetic_order": "none"}, "notes_on_the_results": {"notes": ["The plasma frequency is 3.88 eV in the ab plane and 2.02 along c, with a root mean square of 3.38. On their own k-mesh, these sums have 0.73 states per eV and atom at the Fermi level.", "The resistivity times λ is 17.1 × 10⁻¹⁶ Ω m² in the ab plane and 56.0 along c, with a harmonic mean of 22.3.", "The remaining notes are on the crystal's structure and ground state.", "The crystal's relaxation began in space group Pmmm with 4 atoms in the primitive cell, and ended within 0.03 Å of the higher symmetry of space group P4/mmm.", "Another structure of this formula, one from Alexandria in space group P2_1/m, lies 20 meV per atom below the crystal."]}, "run_times": {"this_property": ["r²SCAN single point with band energies, 6 runs (4 atoms, 294 k-points): from 11 s (bands at 60 k-points) to 31 s (bands at 320 k-points) on 4 vCPUs (Intel Xeon), summing to 2.0 min.", "r²SCAN single point with band energies (4 atoms, 294 k-points, bands at 858 k-points): 6 s on 16 vCPUs (AMD EPYC).", "BoltzTraP2, band interpolation and Boltzmann transport, 4 runs (4 atoms): from 5 s (4 bands, 60 irreducible k-points) to 10 s (5 bands, 858 irreducible k-points) on 4 vCPUs (AMD EPYC), summing to 26 s.", "Together these used 11 vCPU-minutes."]}}